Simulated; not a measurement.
{"formula": "Sr2Pd4BiAs3", "space_group": "P-4m2", "property": "optical response and colour of a metal", "method": {"name": "r²SCAN", "program": "dft", "known_error": "In our tests on 21 metals, its reflectance near 633 nm missed the measured one by 4 percentage points in the median, but by 19 to 28 in copper, TiN and AuAl₂, and in an earlier test by 38 in VN."}, "notes": ["The spectrum is that of independent particles, without local fields or spin–orbit coupling. The free electrons' damping isn't calculated, but taken as 0.1 eV. The transitions between bands are smeared by 0.1 eV, and their lifetimes, which would smooth peaks and dips, are left out.", "A reflectance is a flat surface's at normal incidence, and the colour is that of its mirror reflection in daylight. They and ε are means over polarisations. The film is free-standing and has that mean ε, and the sunlight is AM1.5G. The sphere is far smaller than the wavelength, and a value for a range is a mean over photon energy. The dip is the lowest clear local minimum from 390 to 750 nm, and its place is only rough.", "The lowest plasmon is taken as the first energy at which ε₁ rises through zero with an ε₂ under 2, or under 5 if that zero is sharp. The strongest peak of energy loss can lie far higher. Over 8 eV ε₁ often grazes zero, so the plasmon can be many eV wide, and another zero could have counted. Its energy hasn't been tested against measurement."], "structure": {"cell": {"a": 4.478, "c": 10.61}, "sites": [["Sr", "2g", 0, 0.5, 0.2337], ["Pd", "1a", 0, 0, 0], ["Pd", "1b", 0.5, 0.5, 0], ["Pd", "2g", 0, 0.5, 0.6467], ["Bi", "1c", 0.5, 0.5, 0.5], ["As", "1d", 0, 0, 0.5], ["As", "2g", 0, 0.5, 0.8786]], "relaxed_in": "r²SCAN", "starting_structure": "a calculated one from the Alexandria database"}, "values": {"unscreened_plasma_energy_of_free_electrons_eV": 3.83, "least_unscreened_plasma_energy_over_polarisations_eV": 3.0, "polarisation_of_plasmon_and_onset": "across c", "lowest_plasmon_eV": 13.06, "interband_onset_eV": null, "reflectance_percent": {"450 nm": 23, "550 nm": 49, "633 nm": 64, "650 nm": 65}, "permittivity_at_633_nm": {"ε1": -7.3, "ε2": 7.9}, "dip_in_reflectance": {"wavelength_nm": 440, "reflectance_percent": 23}, "interband_ε2": {"0.5 eV": 98, "0.75 eV": 38, "1 eV": 29, "1.25 eV": 25, "1.5 eV": 16, "2 eV": 7.2, "3 eV": 5.4, "5 eV": 6.6}, "plasmonic_quality_−ε1/ε2_at_633_nm": 0.92, "colour_CIELAB": {"L*": 76, "a*": 5, "b*": 32, "C*": 32}, "sunlight_absorbed_by_an_opaque_piece_percent": 40, "daylight_through_a_10_nm_film_percent": 55, "width_of_hyperbolic_range_eV": 0.0, "absorption_of_a_small_sphere_in_water_um2_per_um3": {"400 to 700 nm": 30, "700 to 1350 nm": 6.0}, "mean_interband_ε2_from_800_to_2500_nm": 36}, "ground_state": {"method": "r²SCAN", "program": "dft", "energy_above_hull_meV_per_atom": 66, "magnetic_order": "none"}, "notes_on_the_results": {"notes": ["The free electrons' plasma energy is 3.83 eV (4.2 across c and 3.0 along c). The plasmon is given for light polarised across c, where the crystal conducts best. That polarisation's ε₁ first rises through zero at 2.49 eV, but with an ε₂ of 5.1 that is too damped to count as a plasmon. The lowest zero that is sharp, or has little loss, is the plasmon at 13.06 eV.", "Up to 8 eV, the mean ε₂ of the transitions between bands has local peaks of 8.8 at 3.4 eV and 6.5 at 7.5 eV. For light polarised across c, the ε₂ of the transitions between bands is already over 1 at 0.3 eV, the lowest energy that is looked at, so no onset is given. A clear window, in which it stays under 1 just above the plasmon, is looked for only where the plasmon lies under 5 eV.", "At 633 nm, depending on the polarisation, it reflects 64% across c and 62% along c, a contrast of 3 points by the unrounded values.", "Between 0.5 and 5 eV, a small sphere of it in water absorbs with its most prominent peak at 2.36 eV, where its cross-section for each volume is 48 μm² per μm³ and ε is −2.6 + 4.5i for the polarisation that absorbs most. By 5 eV that cross-section has risen further, to 59. The sphere's plasmon needs ε₁ near −3.5 and a small ε₂.", "From 5.93 eV to 6.53 eV, ε₁ is negative for one polarisation and positive for another, and that is the widest of several such stretches. But to count as hyperbolic it has to be larger in size than ε₂ in both, and no such range is 0.05 eV wide. Within that stretch it comes nearest at 6.28 eV, where ε is 0.20 + 5.2i across c and −0.52 + 5.3i along c."]}, "run_times": {"this_property": ["r²SCAN single point with independent-particle optics (10 atoms, 294 k-points, 147-point k-mesh for the optics, 169 bands, k·p interpolation between the k-points): 2.1 min on 4 vCPUs (AMD EPYC)."]}}